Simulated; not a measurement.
{"material": "amorphous SiO₂/largely crystalline HfO₂ with an oxide layer of 75% Sn and 25% Ga", "family": "dipole layers between amorphous silica and largely crystalline hafnia", "design": {"dopant": "Sn", "codopant": "Ga", "share": 25}, "added_cations_1e14_per_cm2": {"Ga": 1.81, "Sn": 5.44}, "method": "Learned potentials made this structure. NEP89 quenched the two films, and PET-MAD relaxed them, and then, with every mass set to 25 u, melted the middle of the stack at 5000 K, held it at 3200 K for 4.5 ps, cooled it to 1400 K in 9 ps and then to 100 K, and relaxed it. r²SCAN at 500 eV (PAW, Γ point, dipole correction) then relaxed it for up to 12 steps, towards 0.12 eV/Å. Atoms tagged 0 stayed where the potentials put them, and those tagged 2 moved as one body. The undoped stacks' and crystalline oxides' values were calculated beforehand in the DFT code, with the same PAW files. A threshold shift is the vacuum step of a blank, which is the same stack with a layer of HfO₂, less this stack's.", "check_against_measurements": "This method missed its check: for six elements, differences between mean shifts were 0.32 V off, where 0.25 was allowed and predicting no change gives 0.44. That supports a large change's direction, and not its size. The other quantities are unchecked. No measured shift was compared for Ga. No measured shift was compared for Sn.", "limits": "There is no silicon channel, gate metal or fixed charge, and the layer was put at the interface by hand. The potentials have no explicit long-range electrostatics. PET-MAD's energies favour large dipoles more than r²SCAN's do, so it probably exaggerates differences between layers. The slab's free faces can set its gap. The melt's height is fixed by an assumed volume for each oxide, which the added thickness mostly repeats.", "note": "This is one small glass. Its step scatters from glass to glass by 0.6 to 1.2 V, depending on the layer, so only the mean of many is a prediction. A state's shares are as the DFT code divides it among the atoms, and another division would give other shares.", "zero_of_the_shifts": "The blank only adds HfO₂ to HfO₂, which should shift nothing, yet its vacuum step lies 0.26 ± 0.05 V from that of the stack with no layer, for an unknown cause. So the zero of these shifts is unsure by about that much, and those from the blank were mostly more negative than the measured ones.", "threshold_shift_of_all_cells_V": {"mean": 0.114, "standard_error": 0.069, "cells": 120, "mean_from_the_stack_with_no_layer": 0.375}, "r2SCAN": {"vacuum_step_hafnia_less_silica_eV": -0.363, "slab_gap_eV": 1.321, "highest_filled_state_shares": {"O": 0.95, "Si": 0.0, "Hf": 0.05, "Sn": 0.0, "Ga": 0.0}, "lowest_empty_state_shares": {"O": 0.53, "Si": 0.02, "Hf": 0.03, "Sn": 0.42, "Ga": 0.0}, "threshold_shift_V": -1.196, "largest_force_left_eV_per_angstrom": 0.244, "dopants": {"Ga": {"effective_coordination_number": 3.41, "oxygen_bond_angstrom": 1.812, "share_of_its_oxygens_on_Si": 0.86, "share_of_its_oxygens_on_Hf": 0.14}, "Sn": {"effective_coordination_number": 4.85, "oxygen_bond_angstrom": 2.045, "share_of_its_oxygens_on_Si": 0.4, "share_of_its_oxygens_on_Hf": 0.64}}, "Si_O_Si_bridges": 39, "oxygens_on_one_Si": 18, "O_O_bonds": 0}, "structure_from_the_learned_potentials": {"cell_angstrom": [10.5, 10.5, 29.0], "elements": "O O Si O O O O Si Si O O Si O O O Si O O Si Si Si O O Si O O O Si O O Si Si O O O O O Si Si O O O Si Si O O Si O O Si O O O O O O O O O Si O Si Si O O O O Si Si O O Si O Hf O Hf O Hf Hf O O Hf Hf O O O O Hf O O O O O O O Hf O Hf O Hf O Hf O O Hf O O Hf O O O Hf O Hf O O O O O Hf O O O Hf O O O O Hf Hf O Hf Hf Hf O O O Hf O O O O O Hf O Sn Ga O O O O O O O Sn O O Sn Sn O O Ga O O Sn O Sn", "tags": "01110100010100111001001000001100110001001010111011101010000110101111011111221112112122221122211211111212211122222222111112111212122112122221122211111111111111111111111", "positions_angstrom": [[2.293, 9.936, 7.078], [8.04, 0.387, 9.581], [8.035, 7.584, 11.531], [3.006, 4.97, 10.952], [10.026, 10.475, 7.283], [0.994, 5.923, 12.231], [7.614, 9.796, 5.974], [3.198, 8.731, 6.483], [0.568, 2.601, 8.551], [9.696, 4.501, 14.842], [9.346, 1.275, 5.186], [5.422, 2.207, 10.871], [1.461, 1.271, 8.558], [9.196, 4.045, 5.317], [4.995, 6.942, 12.786], [6.892, 5.851, 9.554], [1.586, 3.367, 12.605], [6.15, 9.936, 8.13], [1.002, 10.329, 7.977], [0.684, 0.8, 15.588], [3.392, 6.002, 7.359], [3.493, 7.612, 7.636], [7.048, 2.675, 10.862], [0.441, 7.893, 5.683], [5.853, 1.203, 6.168], [0.282, 7.858, 7.325], [1.754, 5.787, 7.426], [6.083, 5.442, 6.625], [7.994, 4.651, 9.52], [5.528, 0.592, 10.536], [0.398, 6.431, 8.135], [9.341, 2.633, 6.106], [5.843, 5.468, 10.744], [4.179, 2.864, 10.039], [2.081, 8.043, 5.411], [0.166, 2.857, 7.009], [4.703, 9.292, 6.002], [3.161, 4.039, 9.637], [6.062, 10.117, 6.513], [10.09, 9.16, 5.102], [6.008, 4.472, 13.339], [6.029, 2.026, 8.629], [4.675, 4.576, 16.574], [9.2, 10.286, 5.878], [0.986, 9.601, 9.457], [1.636, 3.646, 9.197], [1.237, 9.976, 11.073], [9.614, 5.577, 7.539], [10.311, 0.074, 11.626], [5.999, 5.744, 12.388], [9.671, 2.648, 9.441], [6.267, 6.156, 8.068], [9.64, 7.637, 11.594], [4.55, 5.86, 6.158], [2.317, 0.49, 11.705], [10.116, 6.56, 5.171], [7.469, 5.895, 5.852], [5.995, 3.833, 6.629], [8.076, 2.392, 7.086], [6.479, 0.528, 9.249], [7.588, 9.09, 11.893], [9.087, 5.544, 5.963], [8.494, 3.358, 10.377], [3.85, 4.76, 8.329], [1.553, 8.426, 11.558], [4.835, 6.142, 16.084], [7.624, 7.234, 9.988], [0.621, 7.135, 11.254], [6.465, 2.39, 7.111], [9.286, 3.686, 11.743], [0.562, 6.599, 9.702], [2.232, 4.869, 12.394], [6.425, 5.007, 20.255], [8.114, 0.682, 19.832], [4.629, 0.548, 21.889], [8.121, 1.81, 23.468], [7.781, 2.466, 19.275], [1.069, 5.567, 19.582], [4.187, 0.04, 15.95], [6.367, 2.961, 23.897], [4.907, 4.579, 18.153], [7.858, 0.425, 16.18], [9.867, 4.396, 22.365], [2.04, 6.805, 18.404], [4.628, 5.798, 21.883], [9.874, 0.52, 23.842], [1.117, 0.553, 21.884], [4.623, 7.058, 23.465], [2.941, 9.703, 20.237], [10.23, 7.714, 16.796], [9.876, 8.211, 23.895], [8.124, 8.526, 22.081], [4.626, 8.525, 22.076], [8.5, 4.751, 17.792], [7.57, 6.288, 15.682], [4.622, 1.81, 23.468], [4.004, 1.43, 17.294], [8.186, 5.746, 19.525], [4.907, 7.547, 19.224], [7.989, 4.241, 15.84], [3.207, 3.984, 16.29], [1.118, 1.811, 23.466], [2.295, 1.82, 19.348], [1.118, 3.277, 22.075], [1.12, 7.061, 23.462], [2.861, 4.82, 20.265], [0.756, 9.57, 18.209], [1.201, 0.288, 19.755], [6.377, 0.52, 23.839], [4.62, 3.272, 22.073], [2.87, 5.768, 23.827], [9.874, 9.648, 22.368], [8.116, 5.804, 21.884], [2.869, 4.391, 22.362], [8.118, 3.276, 22.077], [1.112, 5.801, 21.881], [0.768, 1.898, 16.814], [3.444, 9.24, 17.486], [4.912, 8.56, 15.169], [9.436, 8.546, 18.462], [3.711, 1.563, 14.452], [2.871, 8.208, 23.893], [5.873, 9.723, 17.319], [4.675, 9.462, 19.123], [9.742, 4.449, 20.151], [6.371, 5.768, 23.841], [0.964, 4.059, 18.256], [6.371, 8.21, 23.898], [4.613, 5.699, 19.735], [6.376, 9.643, 22.37], [8.129, 0.553, 21.886], [1.794, 8.212, 16.989], [9.583, 3.012, 18.374], [6.369, 4.395, 22.367], [10.089, 1.543, 19.598], [9.868, 2.962, 23.895], [2.871, 0.519, 23.835], [8.122, 7.058, 23.469], [2.87, 2.96, 23.893], [2.199, 7.468, 15.22], [9.727, 9.668, 20.276], [1.123, 8.528, 22.071], [9.867, 5.769, 23.837], [2.874, 9.644, 22.368], [6.387, 10.008, 20.179], [2.467, 2.702, 17.615], [8.698, 10.208, 11.068], [4.86, 2.263, 12.365], [0.727, 1.65, 14.126], [7.844, 8.919, 15.645], [9.905, 6.926, 19.613], [3.127, 5.22, 13.658], [6.088, 0.879, 15.221], [8.385, 10.283, 18.031], [6.375, 7.832, 16.494], [7.624, 7.39, 18.319], [9.719, 0.152, 15.501], [9.871, 3.085, 13.503], [3.882, 6.94, 14.414], [7.919, 2.618, 14.202], [1.949, 10.288, 15.63], [2.471, 1.712, 13.09], [7.506, 6.431, 12.508], [5.89, 3.703, 15.85], [9.253, 7.478, 14.932], [8.517, 2.387, 16.726], [5.735, 2.557, 14.106]]}, "structure_after_r2SCAN": {"cell_angstrom": [10.5, 10.5, 29.0], "elements": "O O Si O O O O Si Si O O Si O O O Si O O Si Si Si O O Si O O O Si O O Si Si O O O O O Si Si O O O Si Si O O Si O O Si O O O O O O O O O Si O Si Si O O O O Si Si O O Si O Hf O Hf O Hf Hf O O Hf Hf O O O O Hf O O O O O O O Hf O Hf O Hf O Hf O O Hf O O Hf O O O Hf O Hf O O O O O Hf O O O Hf O O O O Hf Hf O Hf Hf Hf O O O Hf O O O O O Hf O Sn Ga O O O O O O O Sn O O Sn Sn O O Ga O O Sn O Sn", "tags": "01110100010100111001001000001100110001001010111011101010000110101111011111221112112122221122211211111212211122222222111112111212122112122221122211111111111111111111111", "positions_angstrom": [[2.293, 9.936, 7.078], [8.036, 0.368, 9.574], [8.012, 7.56, 11.618], [3.015, 4.876, 10.912], [10.026, 10.475, 7.283], [1.016, 5.861, 12.212], [7.614, 9.796, 5.974], [3.198, 8.731, 6.483], [0.568, 2.601, 8.551], [9.118, 4.836, 14.607], [9.346, 1.275, 5.186], [5.38, 2.231, 10.719], [1.461, 1.271, 8.558], [9.196, 4.045, 5.317], [4.854, 6.776, 12.738], [6.891, 5.809, 9.548], [1.366, 3.302, 12.418], [6.15, 9.936, 8.13], [1.002, 10.329, 7.977], [0.31, 0.653, 15.341], [3.392, 6.002, 7.359], [3.493, 7.612, 7.636], [7.025, 2.667, 10.811], [0.441, 7.893, 5.683], [5.853, 1.203, 6.168], [0.282, 7.858, 7.325], [1.754, 5.787, 7.426], [6.083, 5.442, 6.625], [7.928, 4.585, 9.351], [5.524, 0.592, 10.533], [0.398, 6.431, 8.135], [9.341, 2.633, 6.106], [5.95, 5.388, 10.825], [4.104, 2.758, 9.839], [2.081, 8.043, 5.411], [0.166, 2.857, 7.009], [4.703, 9.292, 6.002], [3.129, 3.991, 9.569], [6.062, 10.117, 6.513], [10.09, 9.16, 5.102], [6.059, 4.399, 13.447], [6.029, 2.026, 8.629], [4.082, 4.33, 16.378], [9.2, 10.286, 5.878], [0.933, 9.565, 9.422], [1.59, 3.685, 9.159], [1.166, 9.907, 11.023], [9.614, 5.577, 7.539], [10.252, -0.019, 11.623], [5.961, 5.662, 12.466], [9.672, 2.623, 9.46], [6.267, 6.156, 8.068], [9.604, 7.492, 11.819], [4.55, 5.86, 6.158], [2.231, 0.451, 11.612], [10.116, 6.56, 5.171], [7.469, 5.895, 5.852], [5.995, 3.833, 6.629], [8.076, 2.392, 7.086], [6.476, 0.518, 9.245], [7.557, 9.066, 11.926], [9.087, 5.544, 5.963], [8.445, 3.365, 10.288], [3.85, 4.76, 8.329], [1.493, 8.373, 11.526], [4.286, 5.908, 15.995], [7.646, 7.146, 10.096], [0.57, 7.074, 11.278], [6.465, 2.39, 7.111], [9.152, 3.905, 11.642], [0.449, 6.593, 9.718], [2.17, 4.723, 12.292], [5.943, 4.864, 19.851], [7.622, 0.432, 19.511], [4.164, 0.301, 21.55], [7.656, 1.563, 23.128], [7.301, 2.215, 18.965], [0.628, 5.349, 19.294], [3.803, -0.115, 15.68], [5.902, 2.714, 23.557], [4.191, 4.207, 17.966], [7.54, 0.168, 15.856], [9.402, 4.148, 22.026], [1.601, 6.576, 18.063], [4.163, 5.55, 21.544], [9.409, 0.272, 23.503], [0.652, 0.306, 21.545], [4.158, 6.81, 23.126], [2.46, 9.421, 19.875], [9.806, 7.412, 16.323], [9.412, 7.963, 23.555], [7.659, 8.279, 21.742], [4.161, 8.277, 21.737], [8.033, 4.51, 17.508], [6.863, 5.999, 15.628], [4.157, 1.563, 23.128], [3.576, 1.18, 17.09], [7.754, 5.53, 19.266], [4.554, 7.358, 18.614], [7.42, 3.937, 15.64], [2.666, 3.688, 15.976], [0.654, 1.563, 23.127], [1.863, 1.592, 19.153], [0.653, 3.03, 21.736], [0.655, 6.814, 23.122], [2.41, 4.648, 19.941], [0.327, 9.3, 17.82], [0.743, 0.056, 19.439], [5.912, 0.272, 23.5], [4.156, 3.024, 21.734], [2.405, 5.521, 23.488], [9.409, 9.4, 22.029], [7.652, 5.556, 21.545], [2.404, 4.144, 22.023], [7.653, 3.029, 21.738], [0.647, 5.554, 21.542], [0.348, 1.608, 16.669], [3.008, 9.032, 17.139], [4.566, 8.354, 15.042], [9.056, 8.329, 18.169], [3.455, 1.476, 14.201], [2.406, 7.961, 23.554], [5.465, 9.648, 17.052], [4.199, 9.326, 18.823], [9.281, 4.221, 19.826], [5.907, 5.521, 23.502], [0.519, 3.826, 17.984], [5.906, 7.962, 23.559], [4.14, 5.554, 19.412], [5.912, 9.396, 22.031], [7.664, 0.305, 21.547], [1.42, 7.962, 16.659], [9.14, 2.774, 18.145], [5.905, 4.148, 22.028], [9.609, 1.285, 19.329], [9.404, 2.714, 23.555], [2.406, 0.271, 23.496], [7.658, 6.81, 23.13], [2.405, 2.712, 23.554], [1.825, 7.309, 14.84], [9.271, 9.396, 19.91], [0.658, 8.28, 21.732], [9.402, 5.522, 23.498], [2.409, 9.396, 22.029], [5.924, 9.745, 19.837], [2.055, 2.494, 17.448], [8.624, 10.211, 11.086], [4.705, 2.472, 12.143], [0.388, 1.718, 14.012], [7.42, 8.548, 15.359], [9.491, 6.698, 19.267], [3.082, 4.93, 13.577], [5.801, 0.723, 14.905], [7.99, 10.035, 17.688], [5.828, 7.659, 16.535], [7.242, 7.215, 18.041], [9.382, -0.064, 15.152], [9.613, 3.219, 13.394], [3.588, 6.759, 14.261], [7.813, 2.534, 14.015], [1.627, 10.221, 15.24], [2.1, 1.654, 12.98], [7.441, 6.512, 12.744], [5.378, 3.471, 15.735], [8.498, 6.88, 14.946], [8.086, 2.138, 16.462], [5.326, 2.421, 13.949]]}, "run_times": ["melt and quench of 2 cells with the learned potential PET-MAD, 64 runs (167 atoms): 2,105 to 6,058 s each on 4 vCPUs (AMD EPYC, Intel Xeon).", "r²SCAN relaxation, 128 runs (167 atoms): 113 to 1,350 s each on 16 vCPUs (AMD EPYC, Intel Xeon).", "HSE06 single point, 4 runs (167 atoms): 551 to 1,048 s each on 16 vCPUs (Intel Xeon)."]}